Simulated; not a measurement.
{"material": "amorphous Ge₃₈Se₆₂", "family": "infrared chalcogenide glasses", "design": {"base": "Se", "second": "Ge", "second_percent": 38, "third": null, "third_percent": 0, "fourth": null, "fourth_percent": 0}, "nominal_atomic_percent": {"Ge": 38.0, "Se": 62.0}, "method": "A learned potential (a NEP) cooled 6 melts of about 100 atoms (starting temperature 1200 K) at 0.7 K/ps, under 0.3 GPa, and another, PET-MAD, annealed them. r²SCAN+rVV10 then relaxed each glass's atoms and volume at 0 K. The melts were cooled under a load, which was chosen to bring six trial glasses near their measured densities. So fast a quench leaves more disorder than a real glass has, and the composition may really crystallise or unmix. VASP then calculated the cells in r²SCAN+rVV10 at one k-point, without spin. A learned potential proposes how the ions follow a strain or a field, and directions in which it slides are pinned. That can leave one cell's modulus a fifth too high. The moduli are Voigt's averages, an upper bound. Neighbours are counted within 0.4 Å of the sum of their covalent radii but not across four-membered rings, and their means are over the atoms. The mean bond length averages each kind of bond's median. The formation energy is from the elements' crystals and molecules, with no correction. The electrons' responses are plain r²SCAN's. The spectrum is of independent electrons on a finer mesh, with the empty bands raised by HSE06's shift. Tauc's line is fitted where α is 100,000 to 400,000 per cm. The index is at 1550 nm, from that spectrum alone. The index leaves out the defects' absorption, below the Tauc gap or under 0.25 eV in r²SCAN. A nearly gapless cell's index can be a fifth from the others'.", "check_against_measurements": {"summary": "Against measurements on chalcogenide films and glasses, this method's mean error, and its root-mean-square error in a change, were: density 3% low and 4% (32 cases, and 1 with no value); Young's modulus 14% low and 20% (32 cases); index 7% high and 11% (18 cases); dielectric constant κ 4% high and 24% (8 cases, and 2 with no value); Tauc gap 22% low and 29% (27 cases). Over amorphous materials of all sorts, they were 1% high and 2% for 50 bond lengths, and 1% high and 13% for 53 coordination numbers. Between like materials the Tauc gap did no better than predicting no change. There were too few cases to judge dielectric constant κ. No formation energy or thermal conductivity was compared.", "properties": {"density": {"bar": "met", "least_change_taken_as_resolved": "10%"}, "Young's modulus": {"bar": "missed, with an error in a change of 20%, against a bar of 13% and 44% for predicting no change", "least_change_taken_as_resolved": "22%"}, "refractive index": {"bar": "missed, with an error in a change of 11%, against a bar of 3.5% and 22% for predicting no change", "least_change_taken_as_resolved": "13%"}, "mean bond length": {"bar": "missed, with an error in a change of 2.7% among films, against a bar of 2% and 22% for predicting no change", "least_change_taken_as_resolved": "4%"}, "mean coordination number": {"bar": "missed, with an error in a change of 13% (15% among films), against a bar of 10% and 69% for predicting no change", "least_change_taken_as_resolved": "17%"}}, "failed": {"Tauc gap, between like materials": "an error in a change of 29%, against a bar of 9% and 24% for predicting no change"}}, "remarks": ["Tauc's line is fitted to the cells' mean r²SCAN spectrum of independent electrons, raised by that much, where α is 100,000 to 400,000 cm⁻¹."], "density_g_per_cm3": {"mean": 4.409, "standard_error": 0.026, "cells": 6}, "youngs_modulus_gpa": {"mean": 21.789, "standard_error": 0.97, "cells": 6}, "refractive_index": {"mean": 2.715, "standard_error": 0.017, "cells": 4}, "static_dielectric_constant": {"mean": 11.619, "standard_error": 0.413, "cells": 4}, "tauc_gap_ev": {"mean": 1.292, "standard_error": 0.037, "cells": 4}, "mean_coordination": {"mean": 2.713, "standard_error": 0.004, "cells": 6}, "mean_bond_length_angstrom": {"mean": 2.398, "standard_error": 0.002, "cells": 6}, "formation_energy_ev_per_atom": {"mean": -0.187, "standard_error": 0.002, "cells": 6}, "neighbours": {"Ge": {"Ge": {"number": 0.167, "median_distance_angstrom": 2.556}, "Se": {"number": 3.482, "median_distance_angstrom": 2.394}}, "Se": {"Ge": {"number": 2.134, "median_distance_angstrom": 2.394}}}, "spectrum": {"note": "Near and below the gap it includes the defect states that so fast a quench leaves.", "photon_energy_ev": [0.3, 0.8, 1.3, 1.8, 2.3, 2.8, 3.3, 3.8, 4.3], "epsilon_2": [0.0, 0.0, 0.138, 0.961, 2.951, 4.67, 5.552, 6.467, 7.502]}, "notes_on_the_results": {"remarks": ["HSE06's highest filled and lowest empty levels at Γ, which may be a defect's, lie 1.58, 1.31, 1.27, 1.59 eV apart in the cells. It puts the six levels on each side of the gap 0.50 eV further apart, on average, than r²SCAN does.", "The cells' own indices are 2.706, 2.715, 2.760, 2.680, and those cells' mean density is 4.398 g/cm³."]}, "run_times": ["melt and quench on a learned NEP in LAMMPS, and an anneal on PET-MAD-S 1.6, 6 runs (100 atoms): 821 to 847 s each on 4 vCPUs (AMD EPYC).", "r²SCAN+rVV10 relaxation in VASP, 6 runs (100 atoms): 348 to 2,432 s each on 16 vCPUs (AMD EPYC, Intel Xeon).", "r²SCAN response to a field in VASP, 4 runs (100 atoms): 1,150 to 2,732 s each on 16 vCPUs (AMD EPYC, Intel Xeon).", "r²SCAN+rVV10 force constants in VASP, 4 runs (100 atoms): 336 to 607 s each on 16 vCPUs (AMD EPYC).", "r²SCAN+rVV10 elastic constants in VASP, 6 runs (100 atoms): 732 to 1,414 s each on 16 vCPUs (AMD EPYC, Intel Xeon).", "HSE06 levels in VASP, 4 runs (100 atoms): 154 to 227 s each on 16 vCPUs (AMD EPYC, Intel Xeon).", "r²SCAN optical spectrum in VASP, 4 runs (100 atoms): 423 to 670 s each on 16 vCPUs (AMD EPYC, Intel Xeon)."]}